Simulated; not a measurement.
{"series": "Responses to fields and strains: Hf0.5Zr0.5O2 with 2n Yb on cation sites and n anion vacancies, in a cell of 32 formula units, stress-free", "what_changes": "the number n", "about": "These values are gathered from the members' own records, and the series may have further members that aren't given here. A pair of members is compared in the methods that have both. The methods disagree on it if two put it in opposite orders, each by more than any stated margin, and it's otherwise too close to tell if one is within that margin. Signs are counted likewise. A percentage is null where the mean size is within the margin. Agreement between methods doesn't show that they're right.", "quantities": [{"quantity": "the polar phase's mean static permittivity", "methods_and_checks": ["DFT, for one domain at 0 K, from structures that the learned potential PET-MAD proposed. Each functional has its own relaxations. Against measurements, the static permittivity of stress-free cells in r²SCAN+rVV10 had errors of −31 to +145% (8 values) in HfO2 and its alloys and −11 to +27% (6 values) in ZrO2 and its alloys."], "members": [{"member": "n = 0 (Hf16Zr16O64)", "r²SCAN+rVV10": 22.9, "r²SCAN": 23.6, "PBEsol": 24.2, "LDA": 22.7, "HSE06": 22.7}, {"member": "n = 1 (Hf15Zr15Yb2O63)", "r²SCAN+rVV10": 22.6, "r²SCAN": 23.3, "PBEsol": 23.9, "LDA": 22.6, "HSE06": 22.5}, {"member": "n = 2 (Hf14Zr14Yb4O62)", "r²SCAN+rVV10": 24.1, "r²SCAN": 24.6, "PBEsol": 25.7, "LDA": 25.0, "HSE06": 23.9}, {"member": "n = 3 (Hf13Zr13Yb6O61)", "note": "In every method the polar cell lies 33 to 36% of the way from the pure phase to the tetragonal phase, so its piezoelectric constants can be far from an undistorted one's.", "r²SCAN+rVV10": 24.1, "r²SCAN": 24.5, "PBEsol": 25.7, "LDA": 26.8, "HSE06": 23.7}], "agreement": {"margin": 0.2, "all methods": {"on_each_member's_sign": {"agree": 4, "disagree": 0}, "on_each_pair's_order": {"agree": 4, "disagree": 0, "too_close_to_tell": 2}}, "r²SCAN against r²SCAN+rVV10": {"on_each_member's_sign": {"agree": 4, "disagree": 0}, "on_each_pair's_order": {"agree": 5, "disagree": 0, "too_close_to_tell": 1}, "mean_difference": 0.575, "mean_absolute_difference_as_percent_of_the_mean_size": 2.5, "mean_absolute_difference_in_changes_between_members_as_percent_of_their_mean_size": 19.3}, "PBEsol against r²SCAN+rVV10": {"on_each_member's_sign": {"agree": 4, "disagree": 0}, "on_each_pair's_order": {"agree": 5, "disagree": 0, "too_close_to_tell": 1}, "mean_difference": 1.45, "mean_absolute_difference_as_percent_of_the_mean_size": 6.2, "mean_absolute_difference_in_changes_between_members_as_percent_of_their_mean_size": 21.1}, "LDA against r²SCAN+rVV10": {"on_each_member's_sign": {"agree": 4, "disagree": 0}, "on_each_pair's_order": {"agree": 4, "disagree": 0, "too_close_to_tell": 2}, "mean_difference": 0.85, "mean_absolute_difference_as_percent_of_the_mean_size": 4.1, "mean_absolute_difference_in_changes_between_members_as_percent_of_their_mean_size": 168.4}, "HSE06 against r²SCAN+rVV10": {"on_each_member's_sign": {"agree": 4, "disagree": 0}, "on_each_pair's_order": {"agree": 4, "disagree": 0, "too_close_to_tell": 2}, "mean_difference": -0.225, "mean_absolute_difference_as_percent_of_the_mean_size": 1.0, "mean_absolute_difference_in_changes_between_members_as_percent_of_their_mean_size": 15.8}}}, {"quantity": "the polar phase's e33, in C/m²", "methods_and_checks": ["DFT, for one domain at 0 K, from structures that the learned potential PET-MAD proposed. Each functional has its own relaxations. Signs are for an axis along the polarisation, as counted from the fluorite structure. This quantity wasn't checked against measurements in HfO2 or ZrO2."], "members": [{"member": "n = 0 (Hf16Zr16O64)", "r²SCAN+rVV10": -1.52, "r²SCAN": -1.37, "PBEsol": -1.44, "LDA": -1.61, "HSE06": -1.35}, {"member": "n = 1 (Hf15Zr15Yb2O63)", "r²SCAN+rVV10": -1.37, "r²SCAN": -1.2, "PBEsol": -1.28, "LDA": -1.46, "HSE06": -1.16}, {"member": "n = 2 (Hf14Zr14Yb4O62)", "r²SCAN": -0.49, "PBEsol": -0.58, "LDA": -0.72, "HSE06": -0.39}, {"member": "n = 3 (Hf13Zr13Yb6O61)", "note": "In every method the polar cell lies 33 to 36% of the way from the pure phase to the tetragonal phase, so its piezoelectric constants can be far from an undistorted one's.", "r²SCAN": -0.35, "PBEsol": -0.42, "LDA": -0.44, "HSE06": -0.27}]}, {"quantity": "the polar phase's d33 with its plane clamped, in pm/V", "methods_and_checks": ["DFT, for one domain at 0 K, from structures that the learned potential PET-MAD proposed. Each functional has its own relaxations. Signs are for an axis along the polarisation, as counted from the fluorite structure. This quantity wasn't checked against measurements in HfO2 or ZrO2."], "members": [{"member": "n = 0 (Hf16Zr16O64)", "r²SCAN+rVV10": -3.88, "r²SCAN": -3.48, "PBEsol": -3.82, "LDA": -4.16, "HSE06": -3.32}, {"member": "n = 1 (Hf15Zr15Yb2O63)", "r²SCAN+rVV10": -3.59, "r²SCAN": -3.12, "PBEsol": -3.48, "LDA": -3.83, "HSE06": -2.92}, {"member": "n = 2 (Hf14Zr14Yb4O62)", "r²SCAN": -1.12, "PBEsol": -1.37, "LDA": -1.65, "HSE06": -0.81}, {"member": "n = 3 (Hf13Zr13Yb6O61)", "note": "In every method the polar cell lies 33 to 36% of the way from the pure phase to the tetragonal phase, so its piezoelectric constants can be far from an undistorted one's.", "r²SCAN": -0.93, "PBEsol": -1.16, "LDA": -1.17, "HSE06": -0.72}]}, {"quantity": "the tetragonal phase's mean static permittivity", "methods_and_checks": ["DFT, for one domain at 0 K, from structures that the learned potential PET-MAD proposed. Each functional has its own relaxations. Against measurements, the static permittivity of stress-free cells in r²SCAN+rVV10 had errors of −31 to +145% (8 values) in HfO2 and its alloys and −11 to +27% (6 values) in ZrO2 and its alloys."], "members": [{"member": "n = 0 (Hf16Zr16O64)", "r²SCAN+rVV10": 60.2, "r²SCAN": 77.3, "PBEsol": 63.4, "LDA": 46.2, "HSE06": 62.9}, {"member": "n = 1 (Hf15Zr15Yb2O63)", "r²SCAN+rVV10": 46.4, "r²SCAN": 58.7, "PBEsol": 49.3, "LDA": 38.7, "HSE06": 49.9}, {"member": "n = 2 (Hf14Zr14Yb4O62)", "note": "In r²SCAN+rVV10, r²SCAN, PBEsol and HSE06 the tetragonal cell has distorted with the cell's own period, and only 67 to 76% of the Hf and Zr that could have eight bonds keep them. That can halve its permittivity.", "r²SCAN+rVV10": 31.8, "r²SCAN": 34.4, "PBEsol": 33.7, "LDA": 30.6, "HSE06": 31.8}, {"member": "n = 3 (Hf13Zr13Yb6O61)", "note": "In r²SCAN+rVV10 it's nearer to the cubic phase than to the tetragonal one. In r²SCAN, PBEsol and HSE06 the tetragonal cell has distorted with the cell's own period, and only 37 to 74% of the Hf and Zr that could have eight bonds keep them. That can halve its permittivity.", "r²SCAN+rVV10": 31.3, "r²SCAN": 30.9, "PBEsol": 33.4, "LDA": 30.5, "HSE06": 28.6}], "agreement": {"margin": 0.5, "all methods": {"on_each_member's_sign": {"agree": 4, "disagree": 0}, "on_each_pair's_order": {"agree": 5, "disagree": 0, "too_close_to_tell": 1}}, "r²SCAN against r²SCAN+rVV10": {"on_each_member's_sign": {"agree": 4, "disagree": 0}, "on_each_pair's_order": {"agree": 5, "disagree": 0, "too_close_to_tell": 1}, "mean_difference": 7.9, "mean_absolute_difference_as_percent_of_the_mean_size": 19.1, "mean_absolute_difference_in_changes_between_members_as_percent_of_their_mean_size": 61.4}, "PBEsol against r²SCAN+rVV10": {"on_each_member's_sign": {"agree": 4, "disagree": 0}, "on_each_pair's_order": {"agree": 5, "disagree": 0, "too_close_to_tell": 1}, "mean_difference": 2.52, "mean_absolute_difference_as_percent_of_the_mean_size": 6.0, "mean_absolute_difference_in_changes_between_members_as_percent_of_their_mean_size": 4.6}, "LDA against r²SCAN+rVV10": {"on_each_member's_sign": {"agree": 4, "disagree": 0}, "on_each_pair's_order": {"agree": 5, "disagree": 0, "too_close_to_tell": 1}, "mean_difference": -5.92, "mean_absolute_difference_as_percent_of_the_mean_size": 14.0, "mean_absolute_difference_in_changes_between_members_as_percent_of_their_mean_size": 45.5}, "HSE06 against r²SCAN+rVV10": {"on_each_member's_sign": {"agree": 4, "disagree": 0}, "on_each_pair's_order": {"agree": 5, "disagree": 0, "too_close_to_tell": 1}, "mean_difference": 0.875, "mean_absolute_difference_as_percent_of_the_mean_size": 5.2, "mean_absolute_difference_in_changes_between_members_as_percent_of_their_mean_size": 21.0}}}, {"quantity": "the monoclinic phase's mean static permittivity", "methods_and_checks": ["DFT, for one domain at 0 K, from structures that the learned potential PET-MAD proposed. Each functional has its own relaxations. Against measurements, the static permittivity of stress-free cells in r²SCAN+rVV10 had errors of −31 to +145% (8 values) in HfO2 and its alloys and −11 to +27% (6 values) in ZrO2 and its alloys."], "members": [{"member": "n = 0 (Hf16Zr16O64)", "r²SCAN+rVV10": 18.5, "r²SCAN": 18.8, "PBEsol": 19.4, "LDA": 18.5, "HSE06": 18.1}, {"member": "n = 1 (Hf15Zr15Yb2O63)", "r²SCAN+rVV10": 18.2, "r²SCAN": 18.6, "PBEsol": 19.1, "LDA": 18.1, "HSE06": 18.0}, {"member": "n = 2 (Hf14Zr14Yb4O62)", "r²SCAN+rVV10": 17.5, "r²SCAN": 17.9, "PBEsol": 18.4, "LDA": 17.4, "HSE06": 17.3}, {"member": "n = 3 (Hf13Zr13Yb6O61)", "note": "In r²SCAN+rVV10 and HSE06 the monoclinic cell lies 25% of the way from the pure phase to the tetragonal phase, so its permittivity can be far from an undistorted one's.", "r²SCAN+rVV10": 17.8, "r²SCAN": 18.1, "PBEsol": 18.6, "LDA": 17.8, "HSE06": 17.5}], "agreement": {"margin": 0.2, "all methods": {"on_each_member's_sign": {"agree": 4, "disagree": 0}, "on_each_pair's_order": {"agree": 4, "disagree": 0, "too_close_to_tell": 2}}, "r²SCAN against r²SCAN+rVV10": {"on_each_member's_sign": {"agree": 4, "disagree": 0}, "on_each_pair's_order": {"agree": 4, "disagree": 0, "too_close_to_tell": 2}, "mean_difference": 0.35, "mean_absolute_difference_as_percent_of_the_mean_size": 1.9, "mean_absolute_difference_in_changes_between_members_as_percent_of_their_mean_size": 11.8}, "PBEsol against r²SCAN+rVV10": {"on_each_member's_sign": {"agree": 4, "disagree": 0}, "on_each_pair's_order": {"agree": 5, "disagree": 0, "too_close_to_tell": 1}, "mean_difference": 0.875, "mean_absolute_difference_as_percent_of_the_mean_size": 4.9, "mean_absolute_difference_in_changes_between_members_as_percent_of_their_mean_size": 8.8}, "LDA against r²SCAN+rVV10": {"on_each_member's_sign": {"agree": 4, "disagree": 0}, "on_each_pair's_order": {"agree": 6, "disagree": 0}, "mean_difference": -0.05, "mean_absolute_difference_as_percent_of_the_mean_size": 0.3, "mean_absolute_difference_in_changes_between_members_as_percent_of_their_mean_size": 11.8}, "HSE06 against r²SCAN+rVV10": {"on_each_member's_sign": {"agree": 4, "disagree": 0}, "on_each_pair's_order": {"agree": 4, "disagree": 0, "too_close_to_tell": 2}, "mean_difference": -0.275, "mean_absolute_difference_as_percent_of_the_mean_size": 1.5, "mean_absolute_difference_in_changes_between_members_as_percent_of_their_mean_size": 20.6}}}]}